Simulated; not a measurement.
{"formula": "KErO2", "space_group": "R-3m", "property": "point defect", "of": {"defect": "Tb on Er's site"}, "method": {"name": "r²SCAN supercell at one k-point, searched from several starting structures in PBEsol, corrected for its size, and set against HSE06's band edges, with the 4f electrons of Tb held in the core, as many as Tb³⁺ has", "program": "VASP 6.6.1, with our DFT code for the band edges and the permittivity, and pydefect 0.10.1 for the correction", "known_error": "This sort of defect wasn't checked systematically, but donors' levels deeper than 0.1 eV were 0.4 eV from measured ones on average, and anion vacancies' 0.6 eV; any level at which the 4f shell of Tb gains or loses an electron is missing, and so is any charge that needs one; formation energies were 0.5 eV off for Schottky and Frenkel pairs, nearly all in halides, and a like calculation of neutral oxygen vacancies was 0.8 eV off."}, "notes": ["Charges from +2 to −2 were calculated, in a supercell of 64 atoms whose images lie 10.0 Å apart. There, at one mean-value k-point, away from Γ, VASP relaxed 15 defect structures with PBEsol, and then, with r²SCAN, the best at each charge that the defect held. A relaxation stops, often at its first step in the second functional, once it is predicted to gain under 4 meV more in the first or 8 meV in the second, and that gain is counted. One that runs out of steps may have up to 50 meV left. The size correction (after Kumagai and Oba) uses a static permittivity of 8.4 to 15.4 by axis.", "Aligned by the mean electrostatic potential, HSE06's valence-band top lies 0.72 eV below r²SCAN's, and its conduction-band bottom 0.32 eV above r²SCAN's, whose gap is 4.60 eV with the supercell's settings. The 4f electrons of Er are held in the core, so any band edge, level or trapping that they would bring is left out. Unless it is said below, a deep level stays put while those edges move, so its depth changes by that edge's shift.", "The competing phases have Tb only as trivalent, so a real phase with another valence could raise the defect's least cost.", "The 4f electrons of Tb are held in the core, so any band edge, level or trapping that they would bring is left out.", "An electron that might trap itself beside it wasn't sought. Only the nearest neighbours are listed, so longer bonds may be left out. HSE06 often makes so wide a gap too narrow, by a few tenths of an eV or, in the widest, by over 2 eV, so levels may lie further from one edge or both than is given, and one just inside the true gap may be missed. The edges' error also passes into the formation energies of charged states, and of those with a shallow or localised carrier.", "The remaining notes are on the crystal's structure and ground state.", "Er is calculated as trivalent, with its 4f electrons held in the core, so their moment and levels are left out. Its PAW file is pslibrary's, regenerated with an added f projector that was set by agreement with VASP.", "The gap in r²SCAN is usually too narrow, but the 4f levels that are left out, above all Pr's and Tb's, can really lie inside a wide gap, and make the real one narrower still."], "caution": "Some of these results are doubtful; see the notes after them.", "values": {"host_band_gap_eV": 5.64, "stable_charges": [0], "transition_levels": [], "formation_energy_with_fermi_level_at_valence_band_top_eV": {"0": -0.02}, "formation_energy_with_fermi_level_in_mid_gap_eV": -0.02, "growth_for_these_energies": {"favours_the_defect": "most", "chemical_potentials_from_elements_at_0_K_eV": {"Tb": -8.03, "Er": -8.3}, "in_equilibrium_with": ["solid KTbO₂ (structure by analogy)"]}}, "structure": {"cell": {"a": 3.409, "c": 18.545}, "sites": [["K", "3a", 0, 0, 0], ["Er", "3b", 0, 0, 0.5], ["O", "6c", 0, 0, 0.2282]], "relaxed_in": "r²SCAN", "starting_structure": "a calculated one from the Materials Project"}, "ground_state": {"method": "r²SCAN", "program": "our DFT code", "energy_above_hull_meV_per_atom": 0, "magnetic_order_without_4f_moments": "none"}, "notes_on_the_results": {"notes": ["At a charge of 0, it has 6 O at 2.30 Å, where Er had 6 O at 2.27 Å. At a charge of +1 the defect has the localised hole. It is shared by two O, which close from 2.99 to 2.78 Å and hold 38% and 36% of its orbital.", "The following capture's numbers are only for information, and aren't settled, since the energy of one of its two charges isn't. At a charge of +1 the defect can capture an electron from the conduction-band bottom, which frees 5.14 eV. The atoms then move, by 2.8 amu^½ Å in mass-weighted distance, and give 0.94 eV to phonons, so the emission peaks at 4.20 eV. Of that relaxation, 0.38 eV is the correction for the cell's size, mostly for the ions' polarisation beyond it. The motion and its forces are only those within the cell. By the forces that set off that motion, the phonons' mean energy is 43 meV, and so the Huang–Rhys factor is 22. That makes the band 0.47 eV wide at half its height in the cold, and 0.57 eV at 300 K. The two states' parabolas cross 4.7 eV up, which is the classical barrier to capture without light. Any error in HSE06's gap passes into these energies.", "A hole traps itself beside it by 0.50 eV, and in the perfect crystal by 0.51 eV, so the defect hardly binds it, and the energy and levels at a charge of +1 aren't counted.", "These numbers aren't settled, and are only for information. With the Fermi level at the valence-band top, the formation energy came out at 0.69 eV at a charge of +2 and −0.52 eV at +1. A localised carrier's energy is from an orbital of the distorted cell without it, and moves with its band edge from r²SCAN to HSE06. Counted from the valence-band top, the runs put the level (+1/0) at 0.50 eV.", "O₂ is taken as no richer than at 1000 K and 1 bar, and all else is at 0 K. When neutral it costs about nothing, so it mixes freely with the host.", "The remaining notes are on the crystal's structure and ground state.", "Learned potentials relaxed some other structures of this formula and put them higher, and DFT didn't calculate them, so one may still be lower."]}, "run_times": {"this_property": ["Our DFT code, r²SCAN single point (4 atoms, 196 k-points): 5 s on 4 vCPUs (AMD EPYC).", "Our DFT code, HSE06 single point with band energies (4 atoms, 100 k-points, bands at 1 k-point): 14 s on 16 vCPUs (AMD EPYC).", "Our DFT code, r²SCAN single point with band energies (4 atoms, 432 k-points, bands at 4 k-points): 6 s on 4 vCPUs (AMD EPYC).", "Our DFT code, r²SCAN DFPT Γ-point phonons, permittivity and Born charges with their ground state (4 atoms, 196 k-points, 256-point k-mesh for the field's response in a reduced basis, 480-point k-mesh for the sum of the electric susceptibility): 1.8 min on 4 vCPUs (AMD EPYC).", "pydefect, finite-size charge corrections, 17 runs: 2 to 4 s each on 4 vCPUs (AMD EPYC), summing to 45 s.", "Its runs, timed or not, include those on the perfect crystal, and any on an element, but not those behind its hull of competing phases."]}}